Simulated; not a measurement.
{"series": "Guests put into the same voids of amorphous Hf₄₁Si₁₁N₄₈, in which only the guest changes", "guest": "Al", "host": "amorphous Hf₄₁Si₁₁N₄₈", "what": "One extra Al atom, put in turn into each cell's roomiest void and the roomiest that lies 4.5 Å or more from that, and the lowest way that was found out of the place in which it comes to rest. That can be the site of a host atom, which it has pushed away. These are single hops, often uphill or with neighbours moving too, and not a path across the film.", "method": "Plane-wave PAW DFT in our DFT code, in neutral cells at the host's own lattice, with a Gaussian smearing of 0.1 eV and no vibrational terms. r²SCAN relaxed the atoms to about 0.025 eV/Å, and ran climbing-image elastic bands to 0.06, at the one k-point (¼, ¼, ¼) and without the program's default test that a top has only one unstable direction. Its energies are single points with a search for lower electronic states, on a shifted 2×2×2 mesh, with a smooth cutoff centred on 510 eV, and are extrapolated to no smearing. PBEsol and RPBE have the same structures, scaled to the host's volume in that functional, with no relaxation or search of their own, so a very low barrier can come out negative. They start from r²SCAN's state, or for a foreign guest from V to Ni afresh, with a moment on it.", "search": "The learned potential PET-MAD-S 1.6 let the guest fall, up to six times, to any lower state that it found within 2 Å or behind a barrier under 0.3 eV. It then pulled it in up to 16 directions until it rested in a well 2 Å or more away, and relaxed up to six of those paths. r²SCAN ran up to four of the lowest. From r²SCAN's start, another learned potential then made bands to up to 32 points around the guest, and r²SCAN ran up to three of the lowest. Where r²SCAN met a lower start, both searches proposed again from there, for up to six rounds in all. r²SCAN's lowest band from the last start that moves the guest 1.8 Å or more is given, with any that ends in a well preferred.", "definitions": "The solution energy is the cell's with the guest, less the host's and that of an atom of the guest's element. Where the host relaxed to a lower state once the guest was taken out, that state is the reference (host_settled_by_eV). The barrier is the path's top over its start, and the top over the element is the sum of those two. Any settling of the glass along the path counts in its top and end. An element's reference is its crystal, relaxed in each functional: face-centred cubic Al. A rate is (kT/h) exp(−barrier/kT), with that prefactor assumed, for a guest that is already at the start. It ignores the hop back, and so is no rate of diffusion. Neighbours lie within 0.45 Å of the sum of the two covalent radii. Charges and volumes are Bader's, and are null where the program warned of unstable basins at or beside the guest, and for Be, whose charges proved erratic. Moments are Hirshfeld's, and in a host that is otherwise no magnet a small one on the cell alone may be an artefact. atoms_near lists those within 3.6 Å of the guest, by their x, y and z from it in Å. band is at the one k-point, and gives each image's distance of the guest from its start in Å, and its energy in eV. Of the other bands, an unfinished one was usually stopped as too high, so its top is no saddle, and one to no well ends under 0.05 eV below its top. band's_warnings are the program's own codes. estimated_change_at_a_relaxed_volume_eV comes from the pressures and the bulk modulus, and isn't included in any value.", "lab_check": "This missed its check. It rests on three loose measurements of Cu's activation energy, with a mark of 25% on average. The last probably includes the energy of solution, and our mean top over the element is 58% under it. We found no value that we could use for amorphous Ta–N, Ta–Si–N, Ti–Si–N, W–N or a carbide. In 32 scored cases in metallic glasses the same barrier was on average 53% off, and too low in all. So these single hops' barriers and rates shouldn't be taken for those of long-range diffusion. No solution energy was checked.", "known_errors": "Sites differ, so in nitrides and carbides a case's mean solution energy has a standard error of about 0.24 eV (34% of its typical size), and its mean barrier one of 0.23 eV (18%). In other hosts those are 0.16 eV (26%) and 0.18 eV (16%). A missed path leaves a barrier too high, and a missed site leaves a solution energy too high and usually its barrier too low. A settling of the glass that no run exposed counts as binding, and leaves a solution energy too low. The later rounds of the search lowered the first round's top by over 0.1 eV in 161 of 791 voids. In 5% of hops the motion across the top is chiefly the host's, so the barrier of the guest's own step may differ. In 15 cases, a search twice as hard from another seed moved 90 solution energies by a mean of 0.24 eV (31% of their mean size): 22 down and 14 up by over 0.1 eV, and at worst by 2.0. It moved 88 barriers by a mean of 0.29 eV (22% of their mean size): 22 down and 24 up by over 0.1 eV, and at worst by 2.5. It moved those 15 cases' mean barriers by a mean of 0.16 eV (12% of their mean size). Going from the one k-point to the mesh moved 1309 barriers of voids and vacancies by a mean of 0.05 eV (5% of their mean size), and a 3×3×3 mesh then moved 16 voids' barriers by a mean of 0.02 eV (1% of their mean size). VASP's r²SCAN, on the same structures, differed from 23 barriers by a mean of 0.005 eV (0.5% of their mean size). The test of a top's order left 13 voids' barriers unchanged, 12 of them in metallic glasses. Three more, in trial cells of nitrides, gave no comparison, as the repeat found a lower start. No larger cell was tried.", "the_host": {"cells": "3 periodic cells with no surface, chosen from four or five for a low energy and no strong Bragg peak, though so small a cell can be partly ordered or demixed. Learned potentials quenched them from the melt (NEP89, under 1 GPa, at about 600 K/ps; PET-MAD-S 1.6 at about 300 K/ps), with springs to keep hot anions from pairing. The learned PET-MAD-S 1.6 annealed each briefly and kept whichever of 430 or more local disturbances, swaps of unlike atoms among them, lowered it, and r²SCAN relaxed it to about zero stress. Such a glass can still settle further, and a deposited film can be more porous, less pure or crystalline.", "atoms_in_a_cell": {"Hf": 46, "N": 54, "Si": 12}, "in_r²SCAN_without_spin": {"density_g_cm3": 9.89, "one_cell's_rough_bulk_modulus_GPa": 170, "states_at_the_Fermi_level_per_eV_and_atom": 0.15, "mean_Bader_charges_e": {"Hf": 2.19, "N": -1.85, "Si": -0.09}}}, "over_the_voids": {"solution_energy_eV": {"count": 6, "mean": {"PBEsol": 0.26, "RPBE": 0.7}, "r²SCAN's_range": [0.16, 1.18], "r²SCAN's_standard_error": 0.14, "methods'_agreement_beyond_0.05_eV": {"on_each_member's_sign": {"agree": 5, "disagree": 1}, "on_each_pair's_order": {"agree": 11, "disagree": 1, "too_close_to_tell": 3}}}, "barrier_eV": {"count": 6, "mean": {"r²SCAN": 1.18, "PBEsol": 1.15, "RPBE": 1.06}, "r²SCAN's_range": [0.39], "r²SCAN's_standard_error": 0.2, "methods'_agreement_beyond_0.05_eV": {"on_each_member's_sign": {"agree": 6, "disagree": 0}, "on_each_pair's_order": {"agree": 13, "disagree": 1, "too_close_to_tell": 1}}}, "top_over_the_element_eV": {"count": 6, "mean": {"r²SCAN": 1.77, "PBEsol": 1.41, "RPBE": 1.76}, "r²SCAN's_range": [1.16], "r²SCAN's_standard_error": 0.2, "methods'_agreement_beyond_0.05_eV": {"on_each_member's_sign": {"agree": 6, "disagree": 0}, "on_each_pair's_order": {"agree": 14, "disagree": 0, "too_close_to_tell": 1}}}}, "voids": [{"cell": 1, "solution_energy_eV": {"r²SCAN": 0.49, "PBEsol": 0.43, "RPBE": 0.64}, "barrier_eV": {"r²SCAN": 1.09, "PBEsol": 0.74, "RPBE": 1.08}, "top_over_the_element_eV": {"r²SCAN": 1.58, "PBEsol": 1.18, "RPBE": 1.71}, "end_over_start_eV": {"PBEsol": 0.4, "RPBE": 0.6}, "log10_of_the_hop's_rate_per_s": {"100 °C": {"r²SCAN": -1.8, "PBEsol": 2.8, "RPBE": -1.7, "spread": 4.6}, "400 °C": {"r²SCAN": 5.0, "PBEsol": 7.6, "RPBE": 5.1, "spread": 2.6}}, "in_r²SCAN": {"start's_distance_from_the_void_Å": 3.3, "at_the_start": {"neighbours": {"Hf": {"count": 6, "shortest_Å": 2.68, "mean_Å": 2.96}, "N": {"count": 3, "shortest_Å": 1.85, "mean_Å": 1.91}}, "charge_e": 1.79, "volume_Å³": 7.7, "moment_μB": 0.0, "atoms_near": "N -0.18 -1.65 0.82; N -1.23 1.39 0.30; N -0.71 -0.64 -1.75; Hf 0.32 -2.37 -1.21; Hf 0.88 2.57 0.02; Hf -1.85 1.30 -1.72; N 2.23 -1.87 -0.40; Si 1.96 0.99 -1.99; Hf -1.01 1.47 2.55; Hf 1.74 -2.16 1.62; Hf 3.21 0.12 0.06; N -2.17 -0.24 2.58; N 2.72 -0.46 2.13; Hf -1.22 -2.04 2.57"}, "host_atoms_displaced_over_1_Å_at_the_start": {}, "rise_in_the_cell's_pressure_on_insertion_GPa": 0.68, "estimated_change_at_a_relaxed_volume_eV": {"solution_energy": -0.01, "barrier": 0.01}, "at_the_top": {"neighbours": {"Hf": {"count": 5, "shortest_Å": 2.74, "mean_Å": 2.83}, "N": {"count": 2, "shortest_Å": 1.86, "mean_Å": 1.9}}, "charge_e": 1.43, "volume_Å³": 11.2, "moment_μB": 0.0, "atoms_near": "N 1.52 -0.68 0.82; N 0.64 0.48 -1.76; N -1.83 1.25 -1.02; N 0.35 2.56 0.54; Hf 2.42 -0.61 -1.14; Hf -1.85 1.74 1.05; Hf 0.31 -0.83 2.63; Hf -1.41 -0.28 -2.51; Hf -0.09 2.58 -1.46; N -0.50 0.98 2.86; N -2.58 -1.53 -1.32; Si 0.12 -2.46 -2.17"}, "moving_most_across_the_top": "the guest", "at_the_end": {"neighbours": {"Hf": {"count": 4, "shortest_Å": 2.69, "mean_Å": 2.91}, "N": {"count": 1, "shortest_Å": 1.88, "mean_Å": 1.88}, "Si": {"count": 2, "shortest_Å": 2.67, "mean_Å": 2.7}}, "charge_e": 1.0, "volume_Å³": 14.1, "moment_μB": 0.0}, "jump_Å": 3.25, "neighbours_left_behind": 7, "other_atoms_that_moved_over_1_Å": [], "band": [[0.0, 0.0], [0.1, 0.01], [1.3, 0.38], [1.3, 0.47], [2.0], [2.8, 0.83], [3.2, 0.59]], "other_bands'_tops_eV": ["0.98", "1.80 (unfinished)", "2.10 (unfinished)", "2.79 (unfinished)", "2.81 (unfinished)"], "moved_with_spin": false, "rise_in_the_cell's_pressure_from_start_to_top_GPa": -0.49}}, {"cell": 1, "solution_energy_eV": {"r²SCAN": 0.52, "PBEsol": 0.16, "RPBE": 0.6}, "barrier_eV": {"r²SCAN": 1.25, "PBEsol": 1.31, "RPBE": 1.24}, "top_over_the_element_eV": {"r²SCAN": 1.77, "PBEsol": 1.47, "RPBE": 1.84}, "end_over_start_eV": {"r²SCAN": 0.61, "PBEsol": 0.77, "RPBE": 0.58}, "log10_of_the_hop's_rate_per_s": {"100 °C": {"r²SCAN": -4.0, "PBEsol": -4.8, "RPBE": -3.9, "spread": 0.9}, "400 °C": {"r²SCAN": 3.8, "PBEsol": 3.3, "RPBE": 3.8, "spread": 0.5}}, "in_r²SCAN": {"start's_distance_from_the_void_Å": 0.4, "at_the_start": {"neighbours": {"Hf": {"count": 7, "shortest_Å": 2.76, "mean_Å": 3.03}, "N": {"count": 3, "shortest_Å": 1.92, "mean_Å": 1.95}, "Si": {"count": 1, "shortest_Å": 2.62, "mean_Å": 2.62}}, "charge_e": 2.31, "volume_Å³": 4.8, "moment_μB": 0.0}, "host_atoms_displaced_over_1_Å_at_the_start": {}, "rise_in_the_cell's_pressure_on_insertion_GPa": 0.64, "estimated_change_at_a_relaxed_volume_eV": {"solution_energy": -0.01, "barrier": 0.01}, "at_the_top": {"neighbours": {"Hf": {"count": 4, "shortest_Å": 2.63, "mean_Å": 2.92}, "N": {"count": 2, "shortest_Å": 1.81, "mean_Å": 1.85}, "Si": {"count": 1, "shortest_Å": 2.32, "mean_Å": 2.32}}, "charge_e": 2.11, "volume_Å³": 6.8, "moment_μB": 0.0}, "moving_most_across_the_top": "the guest", "at_the_end": {"neighbours": {"Hf": {"count": 6, "shortest_Å": 2.54, "mean_Å": 2.91}, "N": {"count": 3, "shortest_Å": 1.85, "mean_Å": 1.89}, "Si": {"count": 1, "shortest_Å": 2.52, "mean_Å": 2.52}}, "charge_e": 2.22, "volume_Å³": 4.8, "moment_μB": 0.0}, "jump_Å": 2.68, "neighbours_left_behind": 6, "other_atoms_that_moved_over_1_Å": ["Hf 1.9"], "band": [[0.0, 0.0], [0.0, -0.02], [0.0, 0.42], [0.1, 0.56], [0.2, 0.54], [0.3, 0.78], [0.9, 1.05], [1.7, 1.19], [2.4, 0.88], [2.5, 0.61], [2.7, 0.54]], "band's_warnings": ["neb_end_point"], "other_bands'_tops_eV": ["1.19", "1.33", "1.68", "1.57 (to no well)", "1.83 (unfinished)"], "proposed_paths_that_gave_no_band": 1, "moved_with_spin": false, "rise_in_the_cell's_pressure_from_start_to_top_GPa": -0.38}}, {"cell": 2, "solution_energy_eV": {"PBEsol": 0.19, "RPBE": 0.6}, "end_over_start_eV": {"PBEsol": 1.02, "RPBE": 0.95}, "log10_of_the_hop's_rate_per_s": {"100 °C": {"r²SCAN": -7.2, "PBEsol": -6.6, "RPBE": -5.8, "spread": 1.4}, "400 °C": {"r²SCAN": 2.0, "PBEsol": 2.4, "RPBE": 2.8, "spread": 0.8}}, "in_r²SCAN": {"start's_distance_from_the_void_Å": 0.6, "at_the_start": {"neighbours": {"Hf": {"count": 6, "shortest_Å": 2.71, "mean_Å": 3.0}, "N": {"count": 2, "shortest_Å": 1.94, "mean_Å": 1.97}}, "charge_e": 0.64, "volume_Å³": 16.5, "moment_μB": 0.0}, "host_atoms_displaced_over_1_Å_at_the_start": {}, "rise_in_the_cell's_pressure_on_insertion_GPa": 0.28, "estimated_change_at_a_relaxed_volume_eV": {"solution_energy": 0.0, "barrier": -0.01}, "at_the_top": {"neighbours": {"Hf": {"count": 5, "shortest_Å": 2.5, "mean_Å": 2.77}, "N": {"count": 2, "shortest_Å": 1.86, "mean_Å": 1.89}}, "charge_e": 1.19, "volume_Å³": 13.6, "moment_μB": 0.1, "cell's_moment_μB": 0.2}, "moving_most_across_the_top": "the guest", "at_the_end": {"neighbours": {"Hf": {"count": 6, "shortest_Å": 2.67, "mean_Å": 2.85}, "N": {"count": 2, "shortest_Å": 1.98, "mean_Å": 1.99}}, "charge_e": 0.52, "volume_Å³": 17.2, "moment_μB": 0.0, "cell's_moment_μB": 0.4}, "jump_Å": 3.76, "neighbours_left_behind": 6, "other_atoms_that_moved_over_1_Å": [], "band": [[0.0, 0.0], [0.4, 0.24], [1.1, 0.51], [1.8, 0.33], [2.0, 0.69], [2.4, 1.32], [2.9, 1.54], [3.3, 1.42], [3.4, 1.35], [3.6, 1.25], [3.8, 1.06]], "other_bands'_tops_eV": ["1.54", "1.54", "1.77 (unfinished)", "1.83 (unfinished)", "1.96 (unfinished)"], "moved_with_spin": false, "rise_in_the_cell's_pressure_from_start_to_top_GPa": 0.44}}, {"cell": 2, "solution_energy_eV": {"r²SCAN": 1.18, "PBEsol": 0.77, "RPBE": 1.24}, "barrier_eV": {"r²SCAN": 0.39, "RPBE": 0.36}, "top_over_the_element_eV": {"r²SCAN": 1.58, "PBEsol": 1.12, "RPBE": 1.6}, "end_over_start_eV": {"r²SCAN": 0.13, "PBEsol": 0.47, "RPBE": 0.02}, "log10_of_the_hop's_rate_per_s": {"100 °C": {"r²SCAN": 7.6, "PBEsol": 8.2, "RPBE": 8.1, "spread": 0.6}, "400 °C": {"r²SCAN": 10.2, "PBEsol": 10.6, "RPBE": 10.5, "spread": 0.4}}, "host_settled_by_eV": {"r²SCAN": 0.17}, "in_r²SCAN": {"start's_distance_from_the_void_Å": 1.4, "at_the_start": {"neighbours": {"Hf": {"count": 5, "shortest_Å": 2.66, "mean_Å": 2.9}, "N": {"count": 4, "shortest_Å": 1.87, "mean_Å": 1.99}, "Si": {"count": 1, "shortest_Å": 2.37, "mean_Å": 2.37}}, "charge_e": 1.86, "volume_Å³": 6.9, "moment_μB": 0.0}, "host_atoms_displaced_over_1_Å_at_the_start": {}, "rise_in_the_cell's_pressure_on_insertion_GPa": 0.64, "estimated_change_at_a_relaxed_volume_eV": {"solution_energy": 0.0, "barrier": 0.0}, "at_the_top": {"neighbours": {"Hf": {"count": 5, "shortest_Å": 2.78, "mean_Å": 2.95}, "N": {"count": 4, "shortest_Å": 1.91, "mean_Å": 1.97}, "Si": {"count": 1, "shortest_Å": 2.49, "mean_Å": 2.49}}, "charge_e": 2.13, "volume_Å³": 5.9, "moment_μB": 0.0, "cell's_moment_μB": 0.8, "atoms_near": "N 0.70 -0.66 1.65; N 0.43 1.70 -0.81; N 1.33 -0.93 -1.11; N -1.54 0.07 -1.36; Si -0.28 1.02 -2.26; Hf -2.10 1.82 0.05; Hf 1.27 -2.51 0.26; Hf 2.55 0.91 -0.86; Hf -1.24 0.36 2.74; Hf 1.94 0.83 2.54; N -2.96 0.50 1.54; N -0.51 -3.13 -1.29; Hf -2.30 -1.94 -1.75; Si -0.35 3.05 1.81"}, "moving_most_across_the_top": "Si, 2.5 Å from the guest", "at_the_end": {"neighbours": {"Hf": {"count": 7, "shortest_Å": 2.91, "mean_Å": 3.14}, "N": {"count": 3, "shortest_Å": 1.81, "mean_Å": 1.87}, "Si": {"count": 1, "shortest_Å": 2.31, "mean_Å": 2.31}}, "charge_e": 2.27, "volume_Å³": 5.5, "moment_μB": 0.0}, "jump_Å": 1.8, "neighbours_left_behind": 3, "other_atoms_that_moved_over_1_Å": ["Si 1.6"], "band": [[0.0, 0.0], [0.1, 0.24], [0.3, 0.41], [0.5, 0.13], [0.6, 0.17], [0.6, 0.0], [0.7, 0.11], [1.4, 0.27], [1.8, 0.15]], "band's_warnings": ["neb_end_point"], "other_bands'_tops_eV": ["0.58", "0.58", "1.23", "0.72 (unfinished)", "0.73 (unfinished)", "1.20 (unfinished)"], "moved_with_spin": false, "rise_in_the_cell's_pressure_from_start_to_top_GPa": 0.03}}, {"cell": 3, "solution_energy_eV": {"r²SCAN": 0.16, "PBEsol": -0.32, "RPBE": 0.42}, "barrier_eV": {"r²SCAN": 1.0, "PBEsol": 1.35}, "top_over_the_element_eV": {"r²SCAN": 1.16, "PBEsol": 1.03, "RPBE": 1.08}, "end_over_start_eV": {"r²SCAN": 0.74, "PBEsol": 1.15, "RPBE": 0.5}, "log10_of_the_hop's_rate_per_s": {"100 °C": {"r²SCAN": -0.6, "PBEsol": -5.3, "RPBE": 4.0, "spread": 9.3}, "400 °C": {"r²SCAN": 5.7, "PBEsol": 3.0, "RPBE": 8.2, "spread": 5.2}}, "in_r²SCAN": {"start's_distance_from_the_void_Å": 0.3, "at_the_start": {"neighbours": {"Hf": {"count": 6, "shortest_Å": 2.86, "mean_Å": 3.03}, "N": {"count": 3, "shortest_Å": 1.93, "mean_Å": 1.96}, "Si": {"count": 1, "shortest_Å": 2.7, "mean_Å": 2.7}}, "charge_e": 1.56, "volume_Å³": 9.4, "moment_μB": 0.0, "atoms_near": "N 1.00 -1.31 1.01; N -1.88 -0.05 0.56; N 0.92 -0.49 -1.69; Si 2.41 0.55 -1.09; Hf 0.60 2.79 0.19; N -0.62 -2.53 -1.22; Hf 1.69 -2.26 -0.74; Hf 2.34 0.36 1.79; Hf -2.36 -1.99 -0.13; Hf -1.70 0.18 2.66; Hf -0.95 -1.10 -2.81; Hf 0.08 -2.56 2.42; N -2.84 -0.50 -2.06"}, "host_atoms_displaced_over_1_Å_at_the_start": {}, "rise_in_the_cell's_pressure_on_insertion_GPa": -0.76, "estimated_change_at_a_relaxed_volume_eV": {"solution_energy": -0.02, "barrier": -0.03}, "at_the_top": {"neighbours": {"Hf": {"count": 5, "shortest_Å": 2.63, "mean_Å": 3.04}, "N": {"count": 1, "shortest_Å": 1.79, "mean_Å": 1.79}, "Si": {"count": 2, "shortest_Å": 2.47, "mean_Å": 2.51}}, "charge_e": 1.31, "volume_Å³": 11.7, "moment_μB": 0.0, "atoms_near": "N 0.27 -1.58 -0.79; Si 2.45 0.00 0.31; N -1.64 0.46 -1.85; Si -1.30 1.96 -0.96; Hf -0.13 2.06 1.64; Hf -1.62 -2.06 -1.57; Hf 1.66 2.32 -1.24; N 1.29 0.68 -2.74; Hf 0.97 -2.87 0.71; N 0.60 -2.08 2.49; Hf 1.43 -1.71 -2.44; N -1.26 -3.30 0.16; Hf 1.96 -0.38 2.93"}, "moving_most_across_the_top": "the guest", "at_the_end": {"neighbours": {"Hf": {"count": 5, "shortest_Å": 2.74, "mean_Å": 2.94}, "N": {"count": 3, "shortest_Å": 1.8, "mean_Å": 1.96}, "Si": {"count": 2, "shortest_Å": 2.4, "mean_Å": 2.44}}, "charge_e": 2.05, "volume_Å³": 6.3, "moment_μB": 0.0, "cell's_moment_μB": 0.3}, "jump_Å": 2.42, "neighbours_left_behind": 6, "other_atoms_that_moved_over_1_Å": [], "band": [[0.0, 0.0], [0.0, 0.06], [0.1, 0.18], [0.3, 0.33], [0.9, 0.84], [1.6, 1.01], [2.0, 0.94], [2.4, 0.77]], "other_bands'_tops_eV": ["1.01", "1.31", "1.26 (unfinished)", "2.49 (unfinished)"], "moved_with_spin": false, "rise_in_the_cell's_pressure_from_start_to_top_GPa": 2.15}}, {"cell": 3, "solution_energy_eV": {"PBEsol": 0.3, "RPBE": 0.71}, "barrier_eV": {"PBEsol": 1.7, "RPBE": 1.64}, "top_over_the_element_eV": {"PBEsol": 2.0, "RPBE": 2.35}, "end_over_start_eV": {"PBEsol": 0.81, "RPBE": 0.55}, "log10_of_the_hop's_rate_per_s": {"100 °C": {"r²SCAN": -12.3, "PBEsol": -10.1, "RPBE": -9.3, "spread": 3.0}, "400 °C": {"r²SCAN": -0.8, "PBEsol": 0.4, "RPBE": 0.8, "spread": 1.6}}, "in_r²SCAN": {"start's_distance_from_the_void_Å": 1.9, "at_the_start": {"neighbours": {"Hf": {"count": 5, "shortest_Å": 2.71, "mean_Å": 3.08}, "N": {"count": 1, "shortest_Å": 1.85, "mean_Å": 1.85}, "Si": {"count": 1, "shortest_Å": 2.41, "mean_Å": 2.41}}, "charge_e": 1.13, "volume_Å³": 12.5, "moment_μB": 0.0, "atoms_near": "N 0.70 -1.32 -1.09; Si 1.15 1.83 -1.07; Hf -0.64 -0.38 2.60; N -0.55 -2.33 1.53; Hf -1.06 2.54 0.94; Si 2.37 -1.67 -0.68; Si -2.98 0.62 0.70; N 1.66 -0.59 2.65; Hf 1.46 -0.23 -2.90; Hf -0.21 -3.24 -0.38; Hf -1.45 1.71 -2.38; N 3.28 -0.50 0.22; N -2.77 1.81 -0.57; Si 3.01 0.13 1.81"}, "host_atoms_displaced_over_1_Å_at_the_start": {"Hf": 1, "Si": 1}, "rise_in_the_cell's_pressure_on_insertion_GPa": 1.25, "estimated_change_at_a_relaxed_volume_eV": {"solution_energy": -0.04, "barrier": -0.03}, "at_the_top": {"neighbours": {"Hf": {"count": 4, "shortest_Å": 2.98, "mean_Å": 3.08}, "N": {"count": 3, "shortest_Å": 1.88, "mean_Å": 2.01}, "Si": {"count": 3, "shortest_Å": 2.41, "mean_Å": 2.63}}, "charge_e": 2.2, "volume_Å³": 5.9, "moment_μB": 0.0, "atoms_near": "N -0.18 -1.15 -1.47; N 2.01 0.04 0.19; N -1.32 -1.30 1.08; Si -0.09 2.16 -1.06; N 0.62 -0.01 2.62; Si 1.34 -2.01 -1.29; Si 1.99 0.66 1.78; Hf -1.60 0.22 2.51; N 0.90 -2.84 0.28; Hf 0.44 0.22 -3.01; Hf -1.25 -2.82 -0.52; Hf 0.43 -2.22 2.22; Hf 2.86 1.27 -1.51; N 2.28 -0.89 -2.49"}, "moving_most_across_the_top": "Si, 2.7 Å from the guest", "at_the_end": {"neighbours": {"Hf": {"count": 5, "shortest_Å": 3.04, "mean_Å": 3.17}, "N": {"count": 4, "shortest_Å": 1.78, "mean_Å": 1.87}, "Si": {"count": 1, "shortest_Å": 2.41, "mean_Å": 2.41}}, "charge_e": 2.5, "volume_Å³": 3.8, "moment_μB": 0.0}, "jump_Å": 3.0, "neighbours_left_behind": 4, "other_atoms_that_moved_over_1_Å": ["Si 2.2"], "band": [[0.0, 0.0], [0.2, 0.07], [0.3, 0.71], [0.9, 1.03], [1.2, 1.87], [1.3, 1.38], [1.3, 1.34], [1.4, 1.18], [1.9, 1.37], [2.8, 0.64], [3.0, 0.7]], "band's_warnings": ["neb_end_point"], "other_bands'_tops_eV": ["1.94", "2.69 (unfinished)", "3.19 (unfinished)", "3.32 (unfinished)"], "moved_with_spin": false, "rise_in_the_cell's_pressure_from_start_to_top_GPa": 0.38}}], "run_times": ["a search for paths on the learned potential PET-MAD-S 1.6 (113 atoms): 5,027 s on 16 vCPUs (AMD EPYC).", "r²SCAN relaxations and elastic bands in our DFT code, for a guest in a void, 3 runs (113 atoms): 1,442 to 3,572 s each on 16 vCPUs (AMD EPYC, Intel Xeon).", "searches for saddles and their ends with a learned potential, and not DFT, 7 runs (113 atoms): 76 to 166 s each on one shared H100.", "r²SCAN relaxations and elastic bands in our DFT code, for a guest in a void, 11 runs (113 atoms): 47 to 142 s each on one H200.", "searches for lower electronic states, and single points in r²SCAN, PBEsol and RPBE, in our DFT code, 7 runs (112 to 113 atoms): 37 to 173 s each on one H200.", "a search for paths on the learned potential PET-MAD-S 1.6 (113 atoms): 2,724 s on 4 vCPUs (AMD EPYC).", "r²SCAN relaxation of an element's crystal in our DFT code (1 atoms): 6 s on 8 vCPUs (AMD EPYC).", "PBEsol relaxation of an element's crystal in our DFT code (1 atoms): 5 s on 8 vCPUs (AMD EPYC).", "RPBE relaxation of an element's crystal in our DFT code (1 atoms): 6 s on 8 vCPUs (AMD EPYC).", "searches for lower electronic states, and single points in r²SCAN, PBEsol and RPBE, in our DFT code, 3 runs (112 atoms): 42 to 48 s each on one H100."]}